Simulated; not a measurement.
{"formula": "TlAsS2", "space_group": "P2_1/c", "property": "an insulator's quasiparticle gap, as photoemission measures it", "method": {"name": "G₀W₀, starting from the crystal as relaxed in r²SCAN+rVV10", "program": "dft", "settings": {"start": "PBE"}, "as_run": ["G₀W₀ from PBE, by the DFT code, on the structure that r²SCAN+rVV10 relaxed in the DFT code, with the screening's full dependence on frequency and without spin–orbit coupling or phonons."], "by_quantity": ["band gap, least direct gap: G₀W₀ from PBE"], "in_general": "One step of many-body perturbation theory corrects a starting functional's band edges for screened exchange and correlation. Excitons, phonons and spin–orbit coupling, which usually lower absorption edges, are left out. Started from r²SCAN it averaged 0.1 eV above 24 simple solids' measured gaps, and started from HSE06 0.3, scattering by 0.2. From r²SCAN, shallow filled d levels left gaps too narrow, by 1.4 eV in CuCl and 0.5 in ZnO, probably partly because our basis is incomplete. The DFT code calculates the quasiparticle levels. Our own scripts extrapolate them in plane waves and k-points, interpolate the corrections onto the crystal's denser bands, and for heavy atoms may estimate spin–orbit coupling from its effect in r²SCAN.", "caveats": ["One step of GW depends on its start. From PBE it usually leaves gaps too narrow, most with shallow filled d levels, or where it more than doubles PBE's gap."]}, "notes": ["G₀W₀ from PBE, by the DFT code, on the structure that r²SCAN+rVV10 relaxed in the DFT code, with the screening's full dependence on frequency and without spin–orbit coupling or phonons."], "caution": "Some of these results are doubtful; see the notes after them.", "values": {"band_gap_by_G₀W₀_from_PBE_in_eV": 2.33, "least_direct_gap_by_G₀W₀_from_PBE_in_eV": 2.5, "excess_of_the_least_direct_gap_over_the_band_gap_by_G₀W₀_from_PBE_in_eV": 0.17}, "structure": {"cell": {"a": 6.097, "b": 11.36, "c": 12.3, "beta": 104.65}, "sites": [["Tl", "4e", 0.165, 0.1864, 0.0539], ["Tl", "4e", 0.2677, 0.5572, 0.8992], ["As", "4e", 0.2244, 0.6648, 0.1941], ["As", "4e", 0.4635, 0.0886, 0.8632], ["S", "4e", 0.1874, 0.5577, 0.6497], ["S", "4e", 0.2679, 0.0388, 0.681], ["S", "4e", 0.2788, 0.6851, 0.3754], ["S", "4e", 0.421, 0.2109, 0.3319]], "relaxed_in": "r²SCAN+rVV10", "starting_structure": "a measured one from the Crystallography Open Database"}, "notes_on_the_results": {"notes": ["Band gap by G₀W₀: 2.33 eV, indirect, from a point near k = (0.42, 0.04, −0.42) to Γ. The least direct gap is 2.50 eV, at the zone-boundary point k = (0.5, 0, 0). Here k is in the reciprocal axes of the conventional cell.", "In PBE, G₀W₀'s two edge states lie 1.54 eV apart. With bare exact exchange in place of PBE's exchange and correlation they would lie 7.0 eV apart, so screening takes back 4.7 eV. The quasiparticles' weights Z are 0.74 at the top and 0.77 at the bottom.", "Convergence: 8 k-points, with the screening and the empty bands cut off at 100 eV, give an unconverged 2.18 eV. Extrapolating the mesh, from 4 and 8 points, changes that by +0.02 eV. Extrapolating the basis, by runs with harder PAW files and cutoffs of up to 260 eV on a coarser mesh, and by a remainder that is fitted to higher cutoffs in small cells, changes it by +0.13 eV. An edge lies between the mesh's points, where the correction is interpolated. The numerical error is about ±0.06 eV, mostly from the basis.", "Spin–orbit coupling narrows r²SCAN's gap by 0.08 eV."], "on_the_method": {"caveats": ["An edge lies between the mesh's points, where the correction is interpolated. The numerical error is about ±0.06 eV, mostly from the basis."], "uncertainty_of_the_calculation": {"band gap": "0.06 eV"}}}, "run_times": {"this_calculation": ["G₀W₀@PBE quasiparticle energies with their ground state, 3 runs (32 atoms): from 5.0 min (2 k-points, 2,031 bands, 100 eV screening cutoff) to 13 min (4 k-points, 2,031 bands, 100 eV screening cutoff) on 16 vCPUs, summing to 24 min.", "G₀W₀@PBE quasiparticle energies with their ground state, 3 runs (32 atoms): from 10 min (2 k-points, 4,159 bands, 165 eV screening cutoff) to 1.9 h (2 k-points, 8,038 bands, 260 eV screening cutoff) on 60 vCPUs (AMD EPYC), summing to 2.3 h.", "r²SCAN+rVV10 single point with band energies (32 atoms, 12 k-points, bands at 2 k-points): 8 s on 16 vCPUs (AMD EPYC).", "r²SCAN single point (32 atoms, 12 k-points): 28 s on 4 vCPUs (Intel Xeon).", "r²SCAN single point (32 atoms, 54 k-points): 21 s on 16 vCPUs (Intel Xeon).", "r²SCAN single point with band energies, 3 runs (32 atoms, 12 k-points): from 12 s (bands at 17 k-points) to 46 s (bands at 63 k-points) on 16 vCPUs, summing to 84 s.", "r²SCAN single point with band energies (32 atoms, 12 k-points, bands at 2 k-points): 29 s on 4 vCPUs (Intel Xeon).", "r²SCAN+SOC single point with band energies (32 atoms, 12 k-points, with a search for the band edges over many further k-points): 65 s on 16 vCPUs (Intel Xeon).", "Together these used 148 vCPU-hours."]}}